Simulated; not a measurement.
{"film": "amorphous InGaZnO₄ (cooled at 3 K/ps)", "defect": "one added H", "series": "Added H atoms in amorphous InGaZnO₄ (cooled at 3 K/ps), from site to site", "method": "Plane-wave PAW DFT in our DFT code, at the one k-point (¼, ¼, ¼) and at the film's own fixed lattice. r²SCAN found the structures, with the middle of a smooth cutoff at 330 eV in the searches and then at 540 eV. HSE06, DD-PBE0 and HISS are single points at those structures, at 510 eV. DD-PBE0 has 1/ε∞ = 0.275 of exact exchange, by the film's calculated ε∞, and HISS is a double range-separated hybrid. An even number of electrons was relaxed without spin, and then tested for a lower magnetic state in r²SCAN, but in the hybrids only at saddles with a narrow gap. \"HSE06, relaxed\" is no single point, but has each structure converged again in HSE06. At each charge DFT relaxed starting structures about the site, and for a full shell that stayed there a learned potential proposed more. The lowest form at the site was taken, which needn't be the lowest in the cell. Where hops were searched, it then settled, step by step, into any lower minimum that it reaches with its electrons kept, either over less than 0.2 eV or, if that minimum is no hop away, by a way no higher than its lowest hop. Values are for the settled form unless they say otherwise. H was searched throughout one sphere, of radius 3.5 Å about an O, so its forms lie at different places. At +1 it's a hydroxyl. At −1 it was searched as H⁻ on metal, and separately as a hydroxyl beside two electrons that metals trap within 4.2 Å of the H, and a level takes the lower of those in each method unless it says otherwise. That second search mostly began by drawing two metals together as the O between them made way. It had no learned potential, hops or settling, so how fast its form arises is unknown, and charge 0 wasn't started from it. A formation energy has the Fermi level at the conduction edge, counts O from ½O₂ and H from ½H₂ at rest, and has Kumagai and Oba's correction for a charge's images. A level (q/q′) is the Fermi level at which those charges tie. Levels are counted from the same method's conduction edge in the perfect cell, with its atoms at rest, so a negative one is in the gap and a positive one in the band. That edge is at Γ, from a 2×2×2 mesh. Electrons that spread over more than a quarter of the atoms are the band's, and give no value. Atoms' shares and charges, lengths and harmonic wavenumbers are r²SCAN's. A free energy adds the ideal gas and three modes for each atom that comes or goes, and no other change in the film's vibrations or edges. To see whether the glass itself had relaxed, each full shell's form was undone, with any missing O put back in the best of up to 25 holes. A form one hop away wasn't, and may include such a gain. It's the end of one of the lowest few hops, and others may end lower. In, Ga and Zn count as bonded to O within 2.65, 2.35 and 2.5 Å, and to H within 2.45, 2.2 and 2.25. A bond to O is broken or made if it passes that by 0.15 Å on both sides. Coordinates are in Å from the O, the vacant site, the H or the middle of two H.", "film's_making": "The film is modelled by 8 cubic, periodic and stoichiometric cells of 168 atoms, with no surface and no hydrogen of their own. A learned potential cooled each from a melt, at 3 K/ps from 1,900 to 700 K, at no pressure. r²SCAN relaxed the cells to zero pressure, though a cube keeps a shear stress of about 1 GPa, and aged them: it put a vacancy (neutral, and +2) or a proton at each O, or a hydride beside each metal atom, relaxed, undid that and relaxed again, and kept any form that was over 0.04 eV lower with no O–O or metal–metal bond. A wider search can still find lower ones. A sputtered or ALD film isn't made so, and its structure may differ.", "known_errors": "At 34 sites r²SCAN's search was repeated with twice the effort and another seed. Of their 60 forms, 49 kept their energy within 0.05 eV. Seven came out lower, by up to 0.4 eV (about 30% of r²SCAN's gap), and four higher, by up to 0.75. Forms in five compositions were relaxed again in cells eight times as large, in r²SCAN at the lower cutoff and with no new search. Some bare vacancies then gave their electrons to the band, and fell by 0.4 to 1.5 eV (30% of r²SCAN's gap or more), so the small cell can hold forms that a film wouldn't. They were all three neutral ones whose filled level lay within 0.3 eV of the conduction edge, three of 13 from there to 0.7, and seven of nine at +1 within 0.6, but none of 13 deeper forms. With electrons kept at the defect, 39 levels moved by 0.05 eV (root mean square; 4% of that gap), and 81 formation energies by 0.06, but 20 others, in which more than five atoms move over 0.5 Å, by 0.18 (15%). At the same structures, 16 r²SCAN levels differed in VASP by 0.04 eV, and 40 formation energies by 0.07 (root mean squares; 3 and 5% of the gap). From each method's conduction edge, 29 levels lay on average 0.57 eV higher in r²SCAN than in the RPA with G₀W₀'s edge, and 0.40 higher in HSE06 (19 and 14% of G₀W₀'s gap). DD-PBE0's and HISS's differed from the RPA's by 2 and 5% of it (root mean squares), though their gaps are 17% wider. Those tests were made before the hydroxyl was searched at −1. With about twice the starts its energy stayed within 0.05 eV at 17 of 24 sites, fell at six, by up to 0.3 eV (about 25% of r²SCAN's gap), and rose at one, by 0.4. A site then also starts from the whole cell's other minima, which lowered about one in eight, by a median of 0.3 eV and up to 1.2. Others may be missed by as much. In cells eight times as large, 20 forms with two electrons trapped beside one H were relaxed again too. Five of the nine whose filled level lay over r²SCAN's conduction edge or within 0.3 eV of it gave them to the band, but none of 11 deeper ones. With their electrons kept, their levels moved by 0.05 eV (root mean square; 3% of r²SCAN's gap). With the hydroxyl, 13 r²SCAN levels differed in VASP by 0.02 eV (2% of the gap), and 11 lay on average 0.57 eV over the RPA's, HSE06's 0.36 over, DD-PBE0's 0.04 under and HISS's 0.06 over (19, 12, 1 and 2% of G₀W₀'s gap). The correction for images puts its whole charge at the H, which by a model of two point charges lowers its level by about 0.02 eV.", "lab_check": "We found no measured thermodynamic level or formation energy of this defect in an amorphous film, so those and their trends with composition are unchecked. r²SCAN and HSE06 make H a shallow donor in crystalline ZnO, In₂O₃ and β-Ga₂O₃, as H or muonium is observed to be, while DD-PBE0 and HISS put its (+1/−1) level 0.3 eV under β-Ga₂O₃'s conduction edge. In dense amorphous InGaZnO₄ each method makes the lowest H⁺ stabler than the lowest H⁻ up to the conduction edge, in all eight cells, and in HSE06 no neutral atom was stable at any of 58 sites, as measured carriers and muons imply. A hydroxyl beside two trapped electrons, which was searched after that check, is stabler than the cell's lowest H⁺ at the edge in one of them in DD-PBE0 and HISS, and in none in r²SCAN or HSE06. With no bar set, H⁻'s filled level there (at the 50 or so sites where it stood out from the valence band) was on average 27% shallower in HSE06 than a measured state that grows with H but may be OH's, and 3 to 6% deeper in HISS and DD-PBE0. Five of hydrogen's harmonic wavenumbers in crystalline ZnO and In₂O₃ were 5.3% from measured ones in r²SCAN (root mean square, with the stretches' anharmonicity taken out), which just misses our bar of 5%. HSE06's gap of amorphous InGaZnO₄ is 21% under measured ones, and DD-PBE0's and HISS's are 8 to 9% over.", "cell": {"atoms": "In24 Ga24 Zn24 O96", "side_Å": 12.86, "film's_density_g/cm³": 5.88}, "site": "cell 1, site 100, an O that was chosen at random, apart from its cell's others", "cell's_gap_eV": {"r²SCAN": 1.43, "HSE06": 2.54, "DD-PBE0": 3.48, "HISS": 3.46, "HSE06, relaxed": 2.58}, "calculated_static_permittivity_in_the_correction": 12.8, "charges": [{"charge": "+1", "starting_structures": "56, of which 13 went to another place or bonding", "hydrogen_is": "a hydroxyl", "hydrogen": [{"nearest_O_Å": 0.972, "next_O_Å": 2.2, "between_those_O_Å": 3.1, "nearest_O's_metals": "Ga at 1.94 Å (5 O), In at 2.29 Å (6 O), In at 2.62 Å (6 O)", "Bader_charge_e": 0.59}], "from_the_chosen_site_Å": 4.14, "film's_change": {"furthest_move": "O by 0.59 Å", "move_over_0.5_Å": "1 O"}, "atoms_within_3.5_Å_xyz": "H 0.00 0.00 0.00; O 0.74 -0.62 0.10; O -1.51 1.41 0.75; Ga 1.92 -0.64 -1.44; In -0.12 -2.09 1.63; O -2.06 -1.57 1.15; O 1.53 1.94 1.46; Ga -0.22 2.54 1.43; O 0.57 -1.32 -2.70; O -2.37 -0.06 -1.94; O 1.89 1.22 -2.09; In 2.37 0.17 1.99; Zn -0.72 0.17 -3.06; O 0.77 -0.56 3.07; O 3.31 0.18 -0.11; O -0.87 2.15 -2.41; In -2.55 1.91 -1.11", "H's_wavenumbers_cm⁻¹": [3639, 982, 588], "formation_energy_eV": {"r²SCAN": -1.14, "HSE06": -0.95, "DD-PBE0": -0.57, "HISS": -0.64, "HSE06, relaxed": -0.91}, "of_which_the_images'_correction_in_r²SCAN_eV": 0.11, "to_add_for_a_free_energy_eV": {"for its H, against 0.05 bar of H₂": {"100 °C": 0.44}}}, {"charge": "0", "searched_without": "any start from the hydroxyl beside trapped electrons, which with one electron may be a form too, and the lowest", "starting_structures": "2, of which 2 gave electrons to the conduction band", "no_form": "r²SCAN found none here, and the hybrids weren't tried."}, {"charge": "−1", "searched_as": "H⁻ on metal", "starting_structures": "45, of which 6 went to another place or bonding and 9 gave electrons to the conduction band", "hydrogen_is": "H on metal", "hydrogen": [{"nearest_O_Å": 2.41, "its_metals": "Ga at 1.58 Å (4 O), Zn at 2.01 Å (4 O)", "Bader_charge_e": -0.42}], "from_the_chosen_site_Å": 2.96, "film's_change": {"furthest_move": "O by 0.75 Å", "move_over_0.5_Å": "1 O", "bonds_broken": "1 Ga–O", "bonds_made": "1 In–O"}, "atoms_within_3.5_Å_xyz": "H 0.00 0.00 0.00; Ga 0.42 0.38 -1.47; Zn -0.58 0.73 1.78; O 0.02 -1.29 2.04; Zn -2.27 -0.63 -0.59; O -0.96 -1.00 -2.07; O -2.30 0.27 1.15; O 1.86 1.56 -0.89; O 2.43 -1.00 0.63; O 0.23 2.45 1.46; O -0.44 1.89 -2.26; Ga -0.94 -2.66 1.23; Zn 2.90 0.89 0.60; Ga 1.18 3.06 -0.12; O 1.33 0.06 -3.11; Ga 1.88 -1.67 2.30; O -2.33 -2.50 0.05", "H's_wavenumbers_cm⁻¹": [1865, 830, 585], "highest_filled_Kohn–Sham_level_with_over_8%_on_H,_where_near_or_over_the_valence_edge_eV": {"r²SCAN": -1.13, "HSE06": -2.07, "DD-PBE0": -2.98, "HISS": -2.9, "HSE06, relaxed": -2.13}, "formation_energy_eV": {"r²SCAN": 0.98, "HSE06": 0.89, "DD-PBE0": 0.49, "HISS": 0.61, "HSE06, relaxed": 0.84}, "of_which_the_images'_correction_in_r²SCAN_eV": 0.09, "to_add_for_a_free_energy_eV": {"for its H, against 0.05 bar of H₂": {"100 °C": 0.32, "250 °C": 0.44}}}, {"charge": "−1", "searched_as": "a hydroxyl beside two trapped electrons", "starting_structures": "99, of which 46 gave electrons to the conduction band, 6 went to another place or bonding and 3 trapped their charge elsewhere in the film", "hydrogen_is": "a hydroxyl", "hydrogen": [{"nearest_O_Å": 0.979, "next_O_Å": 2.0, "between_those_O_Å": 2.81, "nearest_O's_metals": "Ga at 1.94 Å (4 O), Zn at 2.08 Å (4 O), In at 2.46 Å (5 O)", "Bader_charge_e": 0.58}], "trapped_electrons": {"of_the_highest_filled_level": "In with 4 O has 24% (and gains 0.76 e), Zn with 3 O has 18% (and gains 0.34 e)", "closest_of_those_metals": "In–Zn at 2.57 Å, against 3.37 in the perfect film"}, "from_the_chosen_site_Å": 3.3, "film's_change": {"furthest_move": "O by 1.54 Å", "move_over_0.5_Å": "6 O, 1 Zn, 1 In and 1 Ga", "bonds_broken": "1 In–O, 3 Ga–O and 2 Zn–O", "bonds_made": "2 In–O, 3 Ga–O and 1 Zn–O"}, "atoms_within_3.5_Å_xyz": "H 0.00 0.00 0.00; O -0.03 0.97 0.11; O -0.15 -1.33 -1.49; In -0.54 0.57 -2.26; Zn -1.42 0.97 1.67; Ga 1.80 1.52 0.41; O 2.53 -0.10 -0.01; In 1.39 -2.26 -0.09; O -1.40 -0.90 2.19; O 1.38 -2.12 2.12; Ga 0.09 -1.20 3.20; O -2.59 0.89 -2.07", "H's_wavenumbers_cm⁻¹": [3477, 971, 904], "trapped_electrons'_Kohn–Sham_level_eV": {"r²SCAN": -0.56, "HSE06": -1.17, "DD-PBE0": -2.0, "HISS": -1.67, "HSE06, relaxed": -1.25}, "formation_energy_eV": {"r²SCAN": 1.04, "HSE06": 0.87, "DD-PBE0": 0.49, "HISS": 0.67, "HSE06, relaxed": 0.84}, "of_which_the_images'_correction_in_r²SCAN_eV": 0.07, "relaxed_at_+1,_in_r²SCAN_at_the_lower_cutoff": {"over_the_form_given_at_+1_eV": 2.4, "film's_furthest_atom_from_its_first_place_Å": 1.48}}], "level_(+1/−1)_from_the_conduction_edge_eV": {"r²SCAN": 1.06, "HSE06": 0.91, "DD-PBE0": 0.53, "HISS": 0.62, "HSE06, relaxed": 0.88}, "that_level_with_each_form_at_−1_eV": {"searched as H⁻ on metal": {"r²SCAN": 1.06, "HSE06": 0.92, "DD-PBE0": 0.53, "HISS": 0.62, "HSE06, relaxed": 0.88}, "searched as a hydroxyl beside two trapped electrons": {"r²SCAN": 1.09, "HSE06": 0.91, "DD-PBE0": 0.53, "HISS": 0.66, "HSE06, relaxed": 0.88}}, "stable_charge_at_the_conduction_edge,_before_any_hop": {"r²SCAN": "+1", "HSE06": "+1", "DD-PBE0": "+1", "HISS": "+1", "HSE06, relaxed": "+1"}, "those_methods_agree_on_it": true, "notes": ["At charge +1, it settled outside the places or the bonding that were searched, and the values are for where it went.", "In the second form at −1, the film doesn't go back once the defect is undone, but in r²SCAN stays 0.87 eV over where it began."], "note_on_the_runs": "A run of rough relaxations has up to four, with the time of all and the steps of the longest.", "run_times": ["rough r²SCAN relaxations of a search, in our DFT code, 33 runs (168 to 169 atoms): 57 to 502 s each on 8 vCPUs (AMD EPYC).", "relaxations with a learned potential, and not DFT, 2 runs (169 atoms): 3 to 7 s each on one shared H100.", "r²SCAN relaxation and single point, in our DFT code, 5 runs (168 to 169 atoms): 240 to 711 s each on 8 vCPUs (AMD EPYC, Intel Xeon).", "single points in HSE06, DD-PBE0, HISS, with the search for lower states, in our DFT code, 2 runs (169 atoms): 48 to 52 s each on one H100.", "HSE06 relaxation and single point, in our DFT code, 2 runs (169 atoms): 26 to 38 s each on one H100.", "r²SCAN force constants by finite differences, in our DFT code, 3 runs (169 atoms): 196 to 1,243 s each on 8 vCPUs (AMD EPYC, Intel Xeon).", "rough r²SCAN relaxations of a search, in our DFT code, 28 runs (168 to 169 atoms): 141 to 1,596 s each on 4 vCPUs (AMD EPYC, Intel Xeon).", "single points in HSE06, DD-PBE0, HISS, with the search for lower states, in our DFT code, 2 runs (168 to 169 atoms): 39 to 66 s each on one H200.", "HSE06 relaxation and single point, in our DFT code, 2 runs (168 to 169 atoms): 21 to 23 s each on one H200.", "the molecule H₂ in each method, in our DFT code (2 atoms): 149 s on 8 vCPUs (AMD EPYC).", "single points in r²SCAN, HSE06, DD-PBE0, HISS, with the search for lower states, in our DFT code (168 atoms): 127 s on one H200.", "single points in HSE06, with the search for lower states, in our DFT code (168 atoms): 34 s on one H200."]}